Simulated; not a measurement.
{"formula": "SnGeMoO6", "space_group": "P4_2nm", "property": "lattice thermal conductivity", "of": {"temperature_K": 600}, "method": {"name": "the phonons' Boltzmann equation with three-phonon, four-phonon and isotope scattering but none by spins, and wave-like tunnelling between branches, on forces from r²SCAN", "program": "The DFT code, phono3py 4.13 and FourPhonon 1.3, with our own scripts for the force constants", "known_error": "In our test of r²SCAN near 300 K on 7 crystals with such strongly damped phonons, it was typically a factor of 1.4 from the measured value, and mostly too low. None of those was a metal or a magnet, or held hydrogen."}, "notes": ["Sn and Ge are ordered here on sites with like surroundings, over which a real sample may mix them at random. The conductivity is the ordered model's. Scattering by disorder is left out, so the disordered alloy's may be several times lower, above all where it mixes unlike masses.", "The conductivity is a mean over directions, for the perfect lattice as it is at 0 K, whether or not that survives to this temperature.", "The force constants were fitted to the forces in 40 randomly displaced supercells, with Born charges found by perturbation theory with PBEsol+U, on the crystal as relaxed in that, with a U of 4.38 eV on Mo.", "The strongest bonds set the cubic forces' share, which says little of a loosely held atom.", "The carriers' medians are weighted by the heat that each mode carries, and that of the free path needn't be the product of the other two. These medians follow whichever modes still carry the heat, so more scattering can raise them.", "Branches are counted from the lowest at each wavevector.", "The phonons' mesh has 405 wavevectors, and a listed mode's share of the heat is that of all its equivalent wavevectors together. The modes nearest Γ also stand for the longer waves that the mesh misses, so their shares, and those of the lowest frequencies, depend on the mesh.", "Tunnelling between branches is in the conductivity, and is left out of the shares of the heat and of the medians.", "The heat capacity and the diffusivity too are the vibrations' alone.", "Wavevectors q are in the reciprocal axes of the conventional cell.", "The values leave out spin–orbit coupling.", "The remaining notes are on the crystal's structure and ground state.", "r²SCAN can choose the wrong magnetic order, or give one to a crystal that really has none."], "caution": "Some of these results are doubtful; see the notes after them.", "values": {"conductivity_W_per_m_K": 5.5, "conductivity_by_axis_W_per_m_K": {"a": 5.3, "b": 5.3, "c": 6.0}, "isotopically_pure_conductivity_W_per_m_K": 5.6, "conductivity_in_100_nm_grains_W_per_m_K": 4.6, "conductivity_by_axis_within_one_100_nm_grain_W_per_m_K": {"a": 4.4, "b": 4.4, "c": 4.9}, "frequency_below_which_heat_is_carried_in_100_nm_grains_cm-1": {"50%": 105, "90%": 270}, "percent_of_heat_by_the_lowest_three_branches_in_100_nm_grains": 57, "lattice_thermal_diffusivity_mm2_per_s": 1.6, "isochoric_heat_capacity_MJ_per_m3_K": 3.47, "heat_carriers": {"median_free_path_nm": 12, "median_speed_km_per_s": 3.6, "median_lifetime_ps": 2.9, "percent_of_heat_capacity_that_carries_half_the_heat": 1.1}, "frequency_below_which_heat_is_carried_cm-1": {"50%": 92, "90%": 247}, "percent_of_heat_by_frequency_cm-1": {"0 to 50": 15, "50 to 100": 39, "100 to 150": 22, "150 to 200": 9, "200 to 250": 6, "250 to 300": 4, "300 to 350": 2, "over 350": 4}, "percent_of_heat_by_branch": {"1": 25, "2": 20, "3": 19, "4": 5, "5": 7, "6": 1, "7 to 54": 23}, "modes_that_carry_the_most_heat": [{"branch": 3, "at": "q = (0, 0, 1/5)", "equivalent_wavevectors": 2, "frequency_cm-1": 61, "speed_km_per_s": 8.5, "lifetime_ps": 18, "percent_of_heat": 5.0}, {"branch": 1, "at": "q = (1/9, 0, 1/5)", "equivalent_wavevectors": 8, "frequency_cm-1": 43, "speed_km_per_s": 3.9, "lifetime_ps": 22, "percent_of_heat": 4.7}, {"branch": 3, "at": "q = (1/9, 0, 0)", "equivalent_wavevectors": 4, "frequency_cm-1": 54, "speed_km_per_s": 6.6, "lifetime_ps": 11, "percent_of_heat": 4.4}, {"branch": 2, "at": "q = (2/9, 1/9, 0)", "equivalent_wavevectors": 8, "frequency_cm-1": 65, "speed_km_per_s": 5.9, "lifetime_ps": 7.0, "percent_of_heat": 2.8}, {"branch": 3, "at": "q = (1/9, 0, 1/5)", "equivalent_wavevectors": 8, "frequency_cm-1": 78, "speed_km_per_s": 7.0, "lifetime_ps": 3.8, "percent_of_heat": 2.7}, {"branch": 2, "at": "q = (1/9, 0, 0)", "equivalent_wavevectors": 4, "frequency_cm-1": 46, "speed_km_per_s": 5.6, "lifetime_ps": 9.3, "percent_of_heat": 2.5}, {"branch": 2, "at": "q = (1/9, 1/9, 1/5)", "equivalent_wavevectors": 8, "frequency_cm-1": 60, "speed_km_per_s": 4.7, "lifetime_ps": 7.8, "percent_of_heat": 2.2}, {"branch": 2, "at": "q = (1/9, 0, 1/5)", "equivalent_wavevectors": 8, "frequency_cm-1": 51, "speed_km_per_s": 5.0, "lifetime_ps": 6.1, "percent_of_heat": 2.2}], "heat_capacity_weighted_anharmonic_linewidth_percent_of_frequency": 4.0, "cubic_forces_at_classical_thermal_displacements_percent_of_harmonic": 19, "four_phonon_percent_of_heat_carrying_phonons_scattering": 5, "tunnelling_percent_of_conductivity": 18}, "structure": {"cell": {"a": 4.611, "c": 9.27}, "sites": [["Sn", "2a", 0, 0, 0], ["Ge", "2a", 0, 0, 0.3343], ["Mo", "2a", 0, 0, 0.6681], ["O", "4c", 0.1869, 0.1869, 0.4921], ["O", "4c", 0.1931, 0.1931, 0.177], ["O", "4c", 0.2079, 0.2079, 0.832]], "relaxed_in": "r²SCAN", "starting_structure": "a calculated one from the Alexandria database"}, "ground_state": {"method": "r²SCAN", "program": "dft", "energy_above_hull_meV_per_atom": 84, "magnetic_order": "antiferromagnetic"}, "notes_on_the_results": {"notes": ["The forces are those of the antiferromagnetic state that was calculated, at 0 K. Its spins then have less symmetry than the crystal, so the fit averages the force constants over their domains, and misses the harmonic forces by 5.1%. Heat that the spins carry is left out, and so is their scattering of phonons. That scattering would lower the lattice's part, above all where the spins are disordered. In our test at 300 K, MnF₂, MnO and MnTe, and NiO and Fe₂O₃ with a U, came out at 0.7 to 1.4 times their measured conductivities, but Cr₂O₃ at 3.4 times.", "The conductivity would be 4% higher without four-phonon scattering, and unchanged in the relaxation-time approximation.", "Our own correction for the longest sound waves, which phono3py's mesh samples poorly, gives 10% of the conductivity.", "The grains' walls are taken to scatter every phonon. The conductivity in grains includes 1.00 W/(m K) of tunnelling, which was calculated again with the walls' scattering added to the modes' widths. The values by axis within one grain include tunnelling.", "Tunnelling isn't calculated again for the mean values without four-phonon scattering and with one isotope of each element, but is held at 1.00 W/(m K).", "By the fitted force constants, the lowest optical mode at Γ is 110 cm⁻¹, moving the atoms mostly perpendicular to c, with 69% of its kinetic energy on Sn and 17% on Ge; and the lowest mode of the waves that double the cell, at Z, is 55 cm⁻¹, moving the atoms mostly perpendicular to c, with 34% of its kinetic energy on Sn, 23% on Mo, 22% on Ge and 21% on O. A mode can be low because its atoms are heavy, so these shares needn't show which atom is held most loosely.", "At 600 K its phonons are strongly damped. Heat then also shifts their frequencies, which is left out, and can change the value by a third or more.", "A separate calculation of its harmonic spectrum, by frozen waves, found no imaginary mode at its own wavevectors.", "The remaining notes are on the crystal's structure and ground state.", "In its magnetic order, a distortion strains the crystal by up to 0.6% and shifts atoms by up to 0.02 Å, which is averaged out in the structure that is given.", "Without a U, the gap in r²SCAN of a compound with moments on an open d shell can be several times too narrow."]}, "run_times": {"this_property": ["Drawing of randomly displaced supercells: 3 s on 4 vCPUs (AMD EPYC).", "r²SCAN single point, 44 runs (spin-polarised): from 59 s (108 atoms, 2×2×2 k-mesh) to 5.6 min (180 atoms, 2×2×2 k-mesh) on 16 vCPUs, summing to 86 min.", "PBEsol+U single point, 2 runs (36 atoms, 24 k-points, spin-polarised): 30 to 34 s each on 4 vCPUs (AMD EPYC).", "PBEsol+U single point (36 atoms, 90 k-points, spin-polarised): 30 s on 16 vCPUs (AMD EPYC).", "PBEsol+U search for the lowest filling of the orbitals (36 atoms, 8 k-points, spin-polarised, light settings): 3.5 min on 4 vCPUs (AMD EPYC).", "PBEsol+U relaxation (36 atoms, 24 k-points, spin-polarised, 7 steps): 26 s on 16 vCPUs (AMD EPYC).", "PBEsol+U single point with band energies, 2 runs (36 atoms, 90 k-points, spin-polarised): 64 s (bands at 26 k-points) and 82 s (bands at 68 k-points) on 16 vCPUs (AMD EPYC).", "PBEsol+U DFPT permittivity and Born charges with their ground state (36 atoms, 32 k-points, further k-points of its own for the field's response, spin-polarised): 4.8 min on 16 vCPUs (AMD EPYC).", "phono3py and FourPhonon, phonon Boltzmann transport with three-phonon scattering and randomly sampled four-phonon processes, after a fit of force constants to given forces (18 atoms, 405 three-phonon q-points): 2.4 min on 16 vCPUs (AMD EPYC).", "Together these used 26 vCPU-hours."]}}